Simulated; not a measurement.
{"formula": "YB3O6", "space_group": "Ibam", "property": "point defect", "of": {"defect": "B vacancy", "site": ["B", "4b", 0.5, 0, 0.25]}, "method": {"name": "r²SCAN supercell at one k-point, searched from several starting structures in PBEsol, corrected for its size, and set against HSE06's band edges", "program": "VASP 6.6.1, with our DFT code for the band edges and the permittivity, and pydefect 0.10.1 for the correction", "known_error": "This sort of defect wasn't checked systematically, but donors' levels deeper than 0.1 eV were 0.4 eV from measured ones on average, and anion vacancies' 0.6 eV, and localised holes were up to 0.8 eV too deep; formation energies were 0.5 eV off for Schottky and Frenkel pairs, nearly all in halides, and a like calculation of neutral oxygen vacancies was 0.8 eV off."}, "notes": ["The remaining notes are on the crystal's structure and ground state.", "The gap in r²SCAN is typically 20 to 30% too narrow, by our tests."], "caution": "Some of these results are doubtful; see the notes after them.", "structure": {"cell": {"a": 6.062, "b": 8.327, "c": 7.759}, "sites": [["Y", "4a", 0, 0, 0.25], ["B", "4b", 0.5, 0, 0.25], ["B", "8j", 0.1199, 0.3142, 0], ["O", "8j", 0.0664, 0.1588, 0], ["O", "16k", 0.1529, 0.3997, 0.1519]], "relaxed_in": "r²SCAN", "starting_structure": "a calculated one from the Materials Project"}, "values": {"host_band_gap_eV": 6.93, "stable_charges": [2, 1, 0, -2, -3], "further_charges_may_be_stable": true, "transition_levels": [{"charges": "+2/+1", "above_valence_band_eV": 0.54, "below_conduction_band_eV": 6.39}, {"charges": "+1/0", "above_valence_band_eV": 1.24, "below_conduction_band_eV": 5.69}, {"charges": "0/-2", "above_valence_band_eV": null, "below_conduction_band_eV": null}, {"charges": "-2/-3", "above_valence_band_eV": 3.21, "below_conduction_band_eV": 3.71, "kind": "hole localised at the defect"}], "formation_energy_with_fermi_level_at_valence_band_top_eV": {"+3": 3.94, "+2": 3.87, "+1": 4.4, "0": 5.64, "-1": 7.3, "-2": 8.83, "-3": 12.04}, "formation_energy_with_fermi_level_in_mid_gap_eV": 1.65, "growth_for_these_energies": {"favours_the_defect": "most", "chemical_potentials_from_elements_at_0_K_eV": {"B": -4.74}, "in_equilibrium_with": ["O₂ gas at 1000 K and 1 bar", "solid YBO₃ from the Materials Project", "solid YB₅O₉ from the Materials Project"]}, "opposite_growth": {"chemical_potentials_from_elements_at_0_K_eV": {"B": -0.19}, "in_equilibrium_with": ["solid YBO₃ from the Materials Project", "solid YB₅O₉ from the Materials Project", "solid B₆O from the Materials Project"], "adds_to_formation_energy_eV": 4.55}, "unpaired_electrons": {"+2": 1, "+1": 0, "0": 1, "-2": 1, "-3": 0}, "capture_of_a_carrier": {"charge_before": -2, "captures": "electron", "zero_phonon_line_eV": 3.71, "relaxation_energy_eV": 1.41, "mean_phonon_energy_meV": 94, "huang_rhys_factor": null, "classical_barrier_to_nonradiative_capture_eV": 0.94, "emission_peak_if_radiative_eV": 2.3, "emission_width_at_300_K_eV": 0.88}}, "ground_state": {"method": "r²SCAN", "program": "our DFT code", "energy_above_hull_meV_per_atom": 0, "magnetic_order": "none"}, "notes_on_the_results": {"notes": ["Charges from +3 to −3 were calculated, in a supercell of 80 atoms whose images lie 9.8 Å apart. There, at one mean-value k-point, away from Γ, VASP relaxed 49 defect structures with PBEsol, and then, with r²SCAN, the best at each charge that the defect held. A relaxation stops, often at its first step in the second functional, once it is predicted to gain under 4 meV more in the first or 8 meV in the second, and that gain is counted. One that runs out of steps may have up to 50 meV left. The size correction (after Kumagai and Oba) uses a static permittivity of 7.4 to 8.9 by axis. Of two sites it is on the one that is lowest at a charge of −3, by 1.07 eV in PBEsol. Its other charges were started only there, and on another site its levels may differ.", "Aligned by the mean electrostatic potential, HSE06's valence-band top lies 0.90 eV below r²SCAN's, and its conduction-band bottom 0.40 eV above r²SCAN's, whose gap is 5.63 eV with the supercell's settings. Unless it is said below, a deep level stays put while those edges move, so its depth changes by that edge's shift.", "The level (0/−2) isn't settled, since if the localised hole comes out too deep, it comes out too near the valence band. The crossing (0/−3) doesn't depend on that, and lies 2.13 eV above the valence-band top. At the level (−2/−3) the hole is localised on a single O (one with 1 B and 2 Y neighbours). Its energy is taken from the orbital that it empties, in the distorted cell with that orbital filled, since r²SCAN would spread it out, and moves with the valence-band top from r²SCAN to HSE06.", "At a charge of −3, its 4 nearest O (at first 1.46 Å away) move about 0.45 Å outwards. At a charge of 0, with one unpaired electron and 92% of the atoms' spin on two O, one O atom nearby moves 1.5 Å, and then has 1 O at 1.33 Å, while one other O atom moves 0.8 Å towards the site. At a charge of +1, one O atom nearby moves 1.4 Å, into the empty site, and then has 2 O at 1.43 to 1.49 Å, while one other O atom moves 0.9 Å towards the site. At a charge of +2, with one unpaired electron and 44% of the atoms' spin on one O, one O atom nearby moves 1.4 Å, into the empty site, and then has 2 O at 1.41 to 1.45 Å, while one other O atom moves 0.9 Å towards the site. At a charge of −2 the defect has the localised hole. 77% of its orbital is on one O, with 10% on another O nearby. The first O's bond to B, of 1.32 Å, lengthens by 0.04 Å, and its 2 bonds to Y, of 2.18 to 3.11 Å, lengthen by between 0.26 and 0.50 Å. The O moves 0.56 Å relative to those neighbours.", "At a charge of −1 it or the atoms near it can rearrange, but the best such structure that was found misses being stable by 0.07 eV where it comes nearest: its 4 nearest O (at first 1.46 Å away) move by up to 0.6 Å outwards and 0.4 Å inwards, and two O have formed a bond of 1.48 Å.", "At a charge of −2 the defect can capture an electron from the conduction-band bottom, which frees 3.71 eV. The atoms then move, by 5.4 amu^½ Å in mass-weighted distance, and give 1.41 eV to phonons, so the emission peaks at 2.30 eV. Of that relaxation, 0.41 eV is the correction for the cell's size, mostly for the ions' polarisation beyond it. The motion and its forces are only those within the cell. By the forces that set off that motion, the phonons' mean energy is 94 meV, and so the Huang–Rhys factor is 15. That makes the band 0.86 eV wide at half its height in the cold, and 0.88 eV at 300 K. The two states' parabolas cross 0.94 eV up, which is the classical barrier to capture without light. Any error in HSE06's gap passes into these energies. Stiff modes rule the phonons' mean energy, and far softer ones the atoms' motion, so that Huang–Rhys factor can't be trusted. The electron is taken from its band's edge, though by this method it first traps itself in this crystal, by 0.37 eV, which would lower the zero-phonon line by as much. In our tests in GaN, this method's emission peaks were 0.15 to 0.9 eV too low.", "It didn't settle on every site, so a lower one may have been missed. At a charge of −1 or above, the vacancy's holes can bond the anions around it in many ways. So further starting structures brought those anions together, or moved one towards the empty site. The most promising new structures, if any, were also relaxed in r²SCAN, and count where it finds them clearly lower. A still lower one isn't ruled out.", "By this method a hole also traps itself in the perfect crystal, by 0.52 eV, so no more than the rest of its depth binds it to the defect.", "These numbers aren't settled, and are only for information. Counted from the valence-band top, the runs put the level (0/−2) at 1.59 eV.", "O₂ is taken as no richer than at 1000 K and 1 bar, and all else is at 0 K. With the Fermi level less than 2.92 eV below the conduction-band bottom its energy is below zero, so it would form until it had pushed the Fermi level back.", "At a charge of +3, where it isn't stable, the last carriers may be the band's own, which only so small a cell holds near the defect. The size correction reaches 2.5 eV, so the energy at a charge of +3 and −3 is less sure. The level (+2/+1) lies inside r²SCAN's own valence band, and would leave the gap if it moved with that edge to HSE06's. By this method, the last hole at a charge of +2 is bound hardly more deeply, if at all, than one that traps itself in the perfect crystal, which gains 0.52 eV with its self-interaction avoided. So it may belong or pass to the host, and that charge may not be stable. Only the nearest neighbours are listed, so longer bonds may be left out. HSE06 often makes so wide a gap too narrow, by a few tenths of an eV or, in the widest, by over 2 eV, so levels may lie further from one edge or both than is given, and one just inside the true gap may be missed. The edges' error also passes into the formation energies of charged states, and of those with a shallow or localised carrier.", "Another form of this crystal is 1 meV per atom lower, so this one may be unstable to a distortion that this supercell can't hold.", "The remaining notes are on the crystal's structure and ground state.", "The crystal's relaxation began in space group C2/c with 20 atoms in the primitive cell, and ended within 0.03 Å of the higher symmetry of space group Ibam."]}, "run_times": {"this_property": ["Our DFT code, r²SCAN single point (20 atoms, 45 k-points): 13 s on 4 vCPUs (Intel Xeon).", "Our DFT code, r²SCAN single point (20 atoms, 6×6×6 k-mesh): 7 s on 16 vCPUs (AMD EPYC).", "Our DFT code, HSE06 single point with band energies (20 atoms, 3×3×3 k-mesh, bands at 1 k-point): 21 s on 16 vCPUs (AMD EPYC).", "Our DFT code, r²SCAN single point with band energies (20 atoms, 100 k-points, bands at 4 k-points): 10 s on 4 vCPUs (Intel Xeon).", "Our DFT code, r²SCAN DFPT Γ-point phonons, permittivity and Born charges with their ground state (20 atoms, 45 k-points, further k-points of its own for the field's response): 19 s on 16 vCPUs (AMD EPYC).", "pydefect, finite-size charge corrections, 58 runs: 2 to 6 s each on 4 vCPUs, summing to 2.4 min.", "Its runs, timed or not, include those on the perfect crystal, and any on an element, but not those behind its hull of competing phases."]}}